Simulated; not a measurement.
{"formula": "YCoRh2B", "space_group": "P4/mmm", "property": "Bader charges", "method": {"name": "r²SCAN, with Bader's analysis of the density", "program": "our DFT code", "known_error": "In our tests on over 100 crystals, our DFT code's and VASP's mean charges of an element differed by 0.01 e in the median, and by about 0.3 e at most, in perchlorates, where our DFT code's match a calculation with all the electrons."}, "notes": ["A Bader charge is not an oxidation state: in a salt it's usually smaller, and in an alloy it also counts how the atoms share the space.", "Our own script averages the atoms' charges, and gives any maximum of the density on a bond between two like atoms of a non-metal or metalloid to those atoms.", "Electrons between the atoms, as in an electride, count as an atom's unless the density has a maximum there.", "The remaining notes are on the crystal's structure and ground state.", "r²SCAN puts the magnetic metals Cr, Fe and Co too low in energy beside many of their compounds, so one that has been made can seem unstable, most of all where that element is among its competing phases.", "r²SCAN can give a metal moments that are too large, or that the real one lacks, and can choose the wrong order."], "structure": {"cell": {"a": 4.178, "c": 3.994}, "sites": [["Y", "1a", 0, 0, 0], ["Co", "1c", 0.5, 0.5, 0], ["Rh", "2e", 0, 0.5, 0.5], ["B", "1d", 0.5, 0.5, 0.5]], "relaxed_in": "r²SCAN", "starting_structure": "a calculated one from the Alexandria database"}, "values": {"mean_charges_e": {"Y": 1.72, "Co": -0.06, "Rh": -0.71, "B": -0.24}, "mean_basin_volumes_Å3": {"Y": 13.3, "Co": 13.2, "Rh": 18.1, "B": 7.2}}, "ground_state": {"method": "r²SCAN", "program": "our DFT code", "energy_above_hull_meV_per_atom": 44, "magnetic_order": "ferromagnetic"}, "run_times": {"this_property": ["Our DFT code, r²SCAN single point with Bader charges (5 atoms, 1,296 k-points, spin-polarised): 49 s on 4 vCPUs (AMD EPYC)."]}}